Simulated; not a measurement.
{"formula": "CsK(ClO4)2", "space_group": "R-3m", "property": "spin–orbit splittings at the band edges", "method": {"name": "r²SCAN with spin–orbit coupling", "program": "dft", "known_error": "In our tests on 11 semiconductors with no atom heavier than tellurium, r²SCAN's split-off energies were typically 5% under the measured ones (in Carrier and Wei, arXiv:cond-mat/0403409), while its gaps are usually too narrow, and its spin splittings have had only one test against measurement (Sakano et al., arXiv:1205.3005)."}, "notes": ["The bands, and so the gap, were made self-consistent with spin–orbit coupling, with no atom moved.", "The crystal has an inversion, which with time reversal keeps every level twofold, so no band's spins are split.", "Coordinates of k are in the reciprocal axes of the conventional cell.", "The remaining notes are on the crystal's structure and ground state.", "The gap in r²SCAN is typically 20 to 30% too narrow, by our tests."], "structure": {"cell": {"a": 5.724, "c": 21.769}, "sites": [["Cs", "3a", 0, 0, 0], ["K", "3b", 0, 0, 0.5], ["Cl", "6c", 0, 0, 0.2342], ["O", "6c", 0, 0, 0.1678], ["O", "18h", 0.1377, 0.8623, 0.2569]], "relaxed_in": "r²SCAN", "starting_structure": "a calculated one from the Materials Project"}, "values": {"r²SCAN_gap_without_the_coupling_eV": 6.68, "r²SCAN_gap_with_the_coupling_eV": 6.67, "valence_top_at": "near k = (0.12, 0, 0)", "conduction_bottom_at": "Γ", "valence_spin_splitting_meV": 0, "valence_spin_splitting_coefficient_α_eV_Å": 0, "conduction_spin_splitting_meV": 0, "conduction_spin_splitting_coefficient_α_eV_Å": 0}, "ground_state": {"method": "r²SCAN", "program": "dft", "energy_above_hull_meV_per_atom": 21, "magnetic_order": "none"}, "notes_on_the_results": {"notes": ["Without the coupling, neither edge is a threefold level that lies clear of the other bands, so no split-off energy is given."]}, "run_times": {"this_property": ["r²SCAN+SOC single point with band energies (12 atoms, 4×4×4 k-mesh, with a search for the band edges over many further k-points): 6 s on 16 vCPUs (AMD EPYC)."]}}